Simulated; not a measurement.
{"stack_from_the_bottom_up": "W(110) | Al-terminated CuAl2(110)", "subject": "The electrical resistance and the adhesion of a clean, sharp join of two conductors, as at the floor of a via in a chip's wiring.", "series": ["Sharp joins with W(110) (what changes is the other conductor, and with it the match of the lattices)", "Sharp joins with Al-terminated CuAl2(110) (what changes is the other conductor, and with it the match of the lattices)"], "method": {"structure": "Plane-wave PAW r²SCAN in our DFT code, at 0 K, with a smooth cutoff centred on 450 eV and no spin–orbit coupling. The slab has 131 atoms and 80 Å², with vacuum beyond it and a dipole correction. Its crystals share one plane lattice, at which each bulk was relaxed along the normal. Each lead's outer planes keep that bulk's spacing, and the upper ones move as one block. The rest was relaxed with 12 k-points in the plane and 0.2 eV of Gaussian smearing, without spin.", "search": "The learned potentials PET-MAD-XS and PET-MAD proposed forms, in 1,080 relaxations and short anneals. Those varied each crystal's translation and twin, and the number of each lead's atoms at its face (by whole formula units), which come from or go to its bulk. The first, independent searches ended 0.01 and 0.54 J/m² over PET-MAD's lowest, and others went on from their forms, so a lower one may well exist. r²SCAN relaxed 6 forms, and a further search followed. It held a compound lead's face at a fixed, higher count of atoms, in 6 separate runs on the same potentials, with 420 relaxations and anneals in all. Added atoms could reach further out by their own volume, but forms whose first layers mixed were set aside. One more start came from our earlier trials on this stack, with other seeds or settings. Searches like the first, with that room, went on from its lowest forms for 1,170 more. r²SCAN relaxed 27 new forms, and the lowest of all that kept both leads' crystals whole is given. The faces, their terminations and orientation, and the repeat were chosen, and not searched. The interfaces were kept sharp, so mixing and reaction weren't tried.", "resistance": "Landauer transmission at zero bias between two semi-infinite perfect crystals, from plane-wave PAW DFT in our DFT code, in r²SCAN, PBEsol, LAK (the meta-GGA of Lebeda, Aschebrock and Kümmel) and PBEsol+SOC (with spin–orbit coupling), all on one structure. The junction's potential comes from a slab of 246 atoms, with about 15 Å or more of each crystal, k-points that span 38 Å or more, a Gaussian smearing of 0.1 eV and no search for lower electronic states. Each crystal's potential comes from a bulk run of its own. The plane waves fade out smoothly around 450 eV in r²SCAN, 360 eV in PBEsol, 570 eV in LAK and 360 eV in PBEsol+SOC. The conductance per area, G, is averaged over the electrons' energies at 300 K, with the atoms at rest, and is summed over 62 inequivalent k-points in r²SCAN, on a fixed mesh of 12×10. With G₁ and G₂ the perfect crystals' ballistic conductances, the specific resistance is 1/G − (1/G₁ + 1/G₂)/2, a formula that takes the arriving electrons' directions to be randomised. 1 fΩ m² is 10⁻¹⁵ Ω m².", "adhesion": "The work of adhesion parts two materials. A bare lead is left with a perfect, pure face, for which any atoms come from or go to its bulk. Each half keeps the stack's plane lattice, and was shaken and relaxed by r²SCAN, with no search for reconstructions. The energies are single points with 22 k-points and 0.15 eV of smearing, extrapolated to none, each with a search for lower electronic states, which tries other magnetic orders in r²SCAN only. PBEsol and RPBE use r²SCAN's structures, scaled evenly to their own mean volume of the two leads."}, "checks_and_errors": {"resistance": "This method missed its lab check. On sharp joins of 27 pairs of elemental metals, the main method differed from the resistances measured in cold, mostly sputtered multilayers by a factor of 1.8 on average, with 16 too high, and several off by over threefold. A magnet counted by a quarter of the sum of its two spins' resistances. Without the 4 pairs that mix most in those samples the mean factor was 1.6. Where two pairs' measurements differ by over 75%, it ordered them rightly 83% of the time. Through a layer of h-BN it was many orders of magnitude under the one measurement, whose transferred sheet may not have been in clean contact. We found no usable measurement for a conducting liner, a residue or a compound's join. As a second code, SIESTA with TBtrans repeated 88 of our smaller junctions in PBEsol, on the same structures and by the same formula. Of those, 53 had a liner or residue, and 81 were drawn at random. It gave no result on 2 more. It hadn't finished 2 more. Our DFT code's whole resistance differed from SIESTA's by a median 1.9%, and by at most 17%.", "adhesion": "Works of adhesion missed our lab check, on 12 similar pairs, nearly all with Cu. Clean cells at 0 K differed from the measurements, most of which were made hot, by 99% of their size on average (10 too high).", "our_tests_of_these_stacks": "In 12 stacks, longer leads with refined k-points moved the resistance by under 4%, but by 9% through graphene. In eight, denser k-points moved the work by under 1%. Relaxing 4 Å more of each lead moved the work by up to 3%, and the resistance by up to 4% in six joins and by 5, 9 and 21% through three crystalline films. In 12 joins drawn at random, a search of twice the effort from another seed found a form over 0.01 J/m² lower once, by 0.02 J/m². Another orientation can change both values far more. ", "limits": "A real join is often rough, mixed or contaminated. A small repeat has no widely spaced misfit dislocations, and fixes the crystals' orientation and strain."}, "layers_in_r²SCAN": {"lower W": {"crystal": "bcc", "surface_cells": 11, "principal_strains_in_the_plane_percent": [2.3, -0.1], "strain_along_the_normal_percent": -0.9}, "upper CuAl2": {"crystal": "θ phase", "surface_cells": 4, "principal_strains_in_the_plane_percent": [0.1, -2.2], "strain_along_the_normal_percent": 0.8, "least_angle_between_its_closest_rows_and_those_of_the_crystal_below_deg": 13}, "atoms_added_to_the_lower_and_the_upper_lead's_perfect_face": [0, 12]}, "resistance": {"by_method": {"r²SCAN": {"specific_resistance_fOhm_m2": 3.39, "conductance_per_fOhm_m2": 0.2169, "perfect_crystal's_ballistic_conductance_per_fOhm_m2": {"lower W": 0.781, "upper CuAl2": 0.87}, "percent_of_channels_reflected": {"lower W": 72.2, "upper CuAl2": 75.1}, "percent_that_must_reflect_for_want_of_a_channel_at_the_same_wavevector_of_this_cell": {"lower W": 13.0, "upper CuAl2": 22.0}, "change_in_the_resistance_on_every_other_k_point_percent": 4.5}, "PBEsol": {"specific_resistance_fOhm_m2": 2.87, "conductance_per_fOhm_m2": 0.2491, "perfect_crystal's_ballistic_conductance_per_fOhm_m2": {"lower W": 0.855, "upper CuAl2": 0.896}, "percent_of_channels_reflected": {"lower W": 70.9, "upper CuAl2": 72.2}, "percent_that_must_reflect_for_want_of_a_channel_at_the_same_wavevector_of_this_cell": {"lower W": 15.0, "upper CuAl2": 19.0}, "change_in_the_resistance_on_every_other_k_point_percent": 2.0}, "LAK": {"specific_resistance_fOhm_m2": 3.89, "conductance_per_fOhm_m2": 0.1922, "perfect_crystal's_ballistic_conductance_per_fOhm_m2": {"lower W": 0.686, "upper CuAl2": 0.857}, "percent_of_channels_reflected": {"lower W": 72.0, "upper CuAl2": 77.6}, "percent_that_must_reflect_for_want_of_a_channel_at_the_same_wavevector_of_this_cell": {"lower W": 11.0, "upper CuAl2": 28.0}, "change_in_the_resistance_on_every_other_k_point_percent": 1.9}, "PBEsol+SOC": {"specific_resistance_fOhm_m2": 3.16, "conductance_per_fOhm_m2": 0.2268, "perfect_crystal's_ballistic_conductance_per_fOhm_m2": {"lower W": 0.729, "upper CuAl2": 0.894}, "percent_of_channels_reflected": {"lower W": 68.9, "upper CuAl2": 74.6}, "percent_that_must_reflect_for_want_of_a_channel_at_the_same_wavevector_of_this_cell": {"lower W": 9.0, "upper CuAl2": 26.0}, "change_in_the_resistance_on_every_other_k_point_percent": 3.2}}, "range_across_methods_as_percent_of_their_mean": 30.6, "what_it_adds_to_a_via_of_10_by_10_nm_in_r²SCAN_ohm": 33.9, "specific_resistance_if_the_join_scattered_every_electron_at_random_from_r²SCAN's_leads_fOhm_m2": 1.22}, "adhesion": {"lower W | upper CuAl2": {"work_of_adhesion_J_m2": {"r²SCAN": 4.01, "PBEsol": 4.07, "RPBE": 3.34}, "work_functions_of_the_parted_faces_in_r²SCAN_eV": {"lower half": 4.75, "upper half": 4.34}}}, "other_low_forms": [{"r²SCAN_energy_over_the_given_form_J_m2": 0.003, "atoms_added_to_the_lower_and_the_upper_lead's_perfect_face": [0, 9], "r²SCAN_specific_resistance_fOhm_m2": 3.19, "doubts": ["Some of these results are doubtful; see the notes after them."], "notes_on_the_results": {"doubts": ["In r²SCAN: a crystal's potential in the slab strays from its bulk's by over 0.15 eV somewhere, so the slab may be too short."]}}], "with_copper_for_comparison": {"Cu(111) | W(110)": {"specific_resistance_fOhm_m2": {"r²SCAN": 3.02, "PBEsol": 2.52, "LAK": 4.1, "PBEsol+SOC": 2.96}, "work_of_adhesion_J_m2": {"r²SCAN": 3.84, "PBEsol": 4.06, "RPBE": 3.1}}, "Cu(111) | Al-terminated CuAl2(110)": {"work_of_adhesion_J_m2": {"r²SCAN": 2.43, "PBEsol": 2.59, "RPBE": 1.79}}}, "bonds_and_charges_in_r²SCAN": {"lower W | upper CuAl2": {"spacing_of_the_two_first_layers_A": 2.14, "their_ranges_of_heights_A": [0.17, 0.38], "pairs_of_the_two_materials": {"W-Al": {"shortest_A": 2.54, "within_3.19_A": {"per_nm2": 42.6, "mean_A": 2.77}}, "W-Cu": {"shortest_A": 3.31, "within_3.32_A": {"per_nm2": 1.3, "mean_A": 3.31}}}, "atoms_at_the_interface": {"lower W": {"W": {"atoms": 11}}, "upper CuAl2": {"Al": {"atoms": 11}}}}, "the leads' deeper relaxed planes": {"lower W": {"W": {"atoms": 22}}, "upper CuAl2": {"Al": {"atoms": 16}, "Cu": {"atoms": 8}}}}, "notes": ["The given form has 12 atoms added to the upper CuAl2's perfect face. That takes diffusion, so a real interface needn't reach it. ", "In r²SCAN, PBEsol, LAK and PBEsol+SOC: a crystal's potential in the slab strays from its bulk's by over 0.15 eV somewhere, so the slab may be too short.", "The first layer of a lead with added atoms, whose spacing is given, ends at the widest gap in height that begins within 1 Å of its outermost atom."], "structure": {"about": "The relaxed slab. Its first 22 atoms and its next 28 are perfect crystal, which the lower and the upper lead continue.", "cell_A": [[8.2951, 0.0, 0.0], [0.3926, 9.6181, 0.0], [0.0, 0.0, 36.0]], "atoms_A": [["W", 6.104, 1.749, 8.721], ["W", 6.965, 4.372, 8.721], ["W", 7.827, 6.995, 8.721], ["W", 0.0, 0.0, 8.721], ["W", 0.861, 2.623, 8.721], ["W", 1.722, 5.246, 8.721], ["W", 2.583, 7.869, 8.721], ["W", 3.052, 0.874, 8.721], ["W", 3.913, 3.498, 8.721], ["W", 4.774, 6.121, 8.721], ["W", 5.636, 8.744, 8.721], ["W", 7.63, 2.186, 6.5], ["W", 0.196, 4.809, 6.5], ["W", 1.057, 7.432, 6.5], ["W", 1.526, 0.437, 6.5], ["W", 2.387, 3.06, 6.5], ["W", 3.248, 5.683, 6.5], ["W", 4.11, 8.307, 6.5], ["W", 4.578, 1.312, 6.5], ["W", 5.439, 3.935, 6.5], ["W", 6.3, 6.558, 6.5], ["W", 7.162, 9.181, 6.5], ["Al", 7.897, 6.048, 24.899], ["Al", 7.701, 1.239, 24.899], ["Al", 3.651, 3.644, 24.899], ["Al", 3.847, 8.453, 24.899], ["Al", 2.343, 5.985, 26.248], ["Al", 2.146, 1.176, 26.248], ["Al", 6.392, 3.581, 26.248], ["Al", 6.588, 8.39, 26.248], ["Al", 0.91, 3.707, 26.248], ["Al", 1.106, 8.516, 26.248], ["Al", 4.96, 1.302, 26.248], ["Al", 5.156, 6.111, 26.248], ["Al", 3.651, 3.644, 27.597], ["Al", 3.847, 8.453, 27.597], ["Al", 7.701, 1.239, 27.597], ["Al", 7.897, 6.048, 27.597], ["Cu", 3.553, 1.239, 28.392], ["Cu", 3.749, 6.048, 28.392], ["Cu", 7.995, 8.453, 28.392], ["Cu", 7.799, 3.644, 28.392], ["Cu", 1.528, 2.441, 28.38], ["Cu", 1.725, 7.251, 28.38], ["Cu", 5.578, 0.037, 28.38], ["Cu", 5.774, 4.846, 28.38], ["Al", 1.626, 4.846, 29.175], ["Al", 1.43, 0.037, 29.175], ["Al", 5.676, 2.441, 29.175], ["Al", 5.872, 7.251, 29.175], ["W", 1.526, 0.471, 15.452], ["W", 2.39, 3.096, 15.441], ["W", 3.244, 5.714, 15.41], ["W", 4.126, 8.318, 15.324], ["W", 4.598, 1.322, 15.38], ["W", 5.449, 3.942, 15.391], ["W", 6.307, 6.55, 15.334], ["W", 7.154, 9.151, 15.278], ["W", 7.604, 2.189, 15.388], ["W", 0.209, 4.803, 15.368], ["W", 1.047, 7.419, 15.302], ["W", 3.045, 0.891, 13.19], ["W", 3.911, 3.501, 13.181], ["W", 4.77, 6.108, 13.159], ["W", 5.628, 8.743, 13.13], ["W", 6.106, 1.748, 13.157], ["W", 6.965, 4.363, 13.163], ["W", 7.825, 6.98, 13.129], ["W", 0.018, 0.008, 13.158], ["W", 0.865, 2.621, 13.188], ["W", 1.729, 5.238, 13.163], ["W", 2.588, 7.876, 13.154], ["W", 4.578, 1.315, 10.954], ["W", 5.438, 3.932, 10.954], ["W", 6.298, 6.552, 10.944], ["W", 7.166, 9.183, 10.943], ["W", 7.635, 2.189, 10.955], ["W", 0.2, 4.803, 10.951], ["W", 1.059, 7.433, 10.943], ["W", 1.53, 0.444, 10.954], ["W", 2.389, 3.059, 10.958], ["W", 3.248, 5.682, 10.953], ["W", 4.108, 8.31, 10.945], ["Al", 1.529, 5.545, 17.606], ["Al", 3.148, 1.48, 17.571], ["Al", 4.803, 6.562, 17.499], ["Cu", 5.58, 0.044, 19.804], ["Cu", 7.695, 1.283, 19.678], ["Cu", 3.674, 3.557, 19.915], ["Cu", 7.918, 6.048, 19.567], ["Cu", 3.509, 1.168, 20.034], ["Cu", 8.028, 8.491, 19.718], ["Cu", 7.813, 3.66, 19.698], ["Cu", 1.752, 7.289, 19.7], ["Al", 5.971, 7.192, 20.616], ["Al", 5.713, 2.421, 20.692], ["Al", 1.624, 4.858, 20.586], ["Al", 1.359, 0.012, 21.053], ["Al", 0.344, 7.205, 21.911], ["Al", 0.093, 2.432, 21.983], ["Al", 4.415, 4.821, 21.953], ["Al", 4.564, 9.54, 22.049], ["Al", 7.175, 4.892, 21.898], ["Al", 6.949, 0.058, 21.952], ["Al", 2.913, 2.494, 22.061], ["Al", 3.115, 7.228, 21.949], ["Al", 1.615, 4.863, 23.274], ["Al", 1.43, 0.036, 23.586], ["Al", 5.7, 2.44, 23.35], ["Al", 5.861, 7.237, 23.296], ["Cu", 1.531, 2.473, 24.143], ["Cu", 1.711, 7.221, 24.123], ["Cu", 5.589, 0.026, 24.119], ["Cu", 5.774, 4.853, 24.105], ["Cu", 7.801, 3.665, 24.088], ["Cu", 7.979, 8.422, 24.089], ["Cu", 3.575, 1.254, 24.132], ["Cu", 3.744, 6.044, 24.091], ["Cu", 1.522, 0.225, 18.749], ["Al", 0.716, 2.764, 17.567], ["Al", 6.958, 4.733, 17.496], ["Al", 7.742, 7.315, 17.438], ["Al", 3.885, 4.081, 17.568], ["Al", 5.983, 2.204, 17.702], ["Al", 5.586, 9.163, 17.409], ["Cu", 1.533, 2.433, 19.918], ["Cu", 5.748, 4.805, 19.664], ["Cu", 3.736, 5.997, 19.68], ["Al", 2.459, 8.041, 17.32], ["Al", 3.904, 8.448, 19.486], ["Al", 7.91, 0.265, 17.419]]}, "run_times": ["r²SCAN relaxation of a bulk crystal, in our DFT code (1 atoms): 5 s on 8 vCPUs (AMD EPYC).", "r²SCAN relaxation of a bulk crystal, in our DFT code (6 atoms): 8 s on 16 vCPUs (AMD EPYC).", "r²SCAN relaxation of the bulk crystals on their common plane lattice, in our DFT code (6 atoms): 61 s on 16 vCPUs (AMD EPYC).", "search for the stack's forms with the learned potentials PET-MAD-XS and PET-MAD, 8 runs (122 to 131 atoms): 839 to 1,971 s each on 16 vCPUs (AMD EPYC, Intel Xeon).", "r²SCAN relaxation of the stack, in our DFT code, 6 runs (125 atoms): 21 to 82 s each on one H200.", "r²SCAN single point of a strained bulk crystal, in our DFT code (6 atoms): 81 s on 16 vCPUs (AMD EPYC).", "search at one count of a lead's atoms with the learned potentials PET-MAD-XS and PET-MAD, 6 runs (128 to 134 atoms): 262 to 818 s each on 16 vCPUs (AMD EPYC, Intel Xeon).", "r²SCAN relaxation of the stack, in our DFT code, 25 runs (128 to 134 atoms): 16 to 57 s each on one H100.", "r²SCAN single point, in our DFT code, 2 runs (128 to 131 atoms): 55 to 58 s each on one H100.", "r²SCAN relaxation of one of the parted halves, in our DFT code (55 atoms): 13 s on one H200.", "r²SCAN single point, in our DFT code, 2 runs (55 to 125 atoms): 32 to 55 s each on one H200.", "PBEsol relaxation of a bulk crystal, in our DFT code (1 atoms): 4 s on 8 vCPUs (AMD EPYC).", "PBEsol relaxation of a bulk crystal, in our DFT code (6 atoms): 15 s on 16 vCPUs (AMD EPYC).", "PBEsol single point, in our DFT code, 2 runs (55 to 125 atoms): 19 to 31 s each on one H200.", "RPBE relaxation of a bulk crystal, in our DFT code (1 atoms): 5 s on 8 vCPUs (AMD EPYC).", "RPBE relaxation of a bulk crystal, in our DFT code (6 atoms): 14 s on 16 vCPUs (AMD EPYC).", "RPBE single point, in our DFT code, 2 runs (55 to 131 atoms): 20 to 32 s each on one H100.", "r²SCAN relaxation of one of the parted halves, in our DFT code (64 atoms): 11 s on one H100.", "r²SCAN single point, in our DFT code (64 atoms): 552 s on 16 vCPUs (Intel Xeon).", "PBEsol single point, in our DFT code (64 atoms): 434 s on 16 vCPUs (AMD EPYC).", "RPBE single point, in our DFT code (64 atoms): 742 s on 16 vCPUs (Intel Xeon).", "PBEsol single point, in our DFT code (131 atoms): 30 s on one H100.", "PBEsol single point of a strained bulk crystal, in our DFT code (6 atoms): 48 s on 16 vCPUs (AMD EPYC).", "RPBE single point of a strained bulk crystal, in our DFT code (6 atoms): 39 s on 16 vCPUs (AMD EPYC).", "r²SCAN transmission in our DFT code, 2 runs (243 to 246 atoms): 98 to 102 s each on one H100.", "PBEsol transmission in our DFT code (246 atoms): 86 s on one H100.", "LAK transmission in our DFT code, 2 runs (240 to 246 atoms): 137 to 142 s each on one H100.", "PBEsol+SOC transmission in our DFT code (246 atoms): 511 s on one H100.", "RPBE single point, in our DFT code (125 atoms): 31 s on one H200.", "r²SCAN transmission in our DFT code (240 atoms): 95 s on one H200.", "PBEsol transmission in our DFT code (240 atoms): 72 s on one H200."]}